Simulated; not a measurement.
{"formula": "KPbRhO4", "space_group": "Imma", "property": "Bader charges", "method": {"name": "r²SCAN, with Bader's analysis of the density", "program": "our DFT code", "known_error": "In our tests on over 100 crystals, our DFT code's and VASP's mean charges of an element differed by 0.01 e in the median, and by about 0.3 e at most, in perchlorates, where our DFT code's match a calculation with all the electrons."}, "notes": ["Sites are numbered by element in the order of the structure's list, and are given only where an element's atoms differ by 0.05 e or more.", "A Bader charge is not an oxidation state: in a salt it's usually smaller, and in an alloy it also counts how the atoms share the space.", "Our own script averages the atoms' charges, and gives any maximum of the density on a bond between two like atoms of a non-metal or metalloid to those atoms.", "The values leave out spin–orbit coupling."], "caution": "The crystal's structure or ground state is in some doubt; see the notes after the results.", "values": {"mean_charges_e": {"K": 0.84, "Pb": 1.76, "Rh": 1.49, "O": -1.02}, "charges_of_unlike_sites_e": {"O1": -0.99, "O2": -1.05}, "mean_basin_volumes_Å3": {"K": 19.6, "Pb": 18.1, "Rh": 12.2, "O": 13.8}}, "structure": {"cell": {"a": 6.336, "b": 7.032, "c": 9.441}, "sites": [["K", "4e", 0, 0.25, 0.6455], ["Pb", "4a", 0, 0, 0], ["Rh", "4c", 0.25, 0.25, 0.25], ["O", "8h", 0, 0.0678, 0.2381], ["O", "8i", 0.2301, 0.25, 0.0373]], "relaxed_in": "r²SCAN", "starting_structure": "a calculated one from the Alexandria database"}, "ground_state": {"method": "r²SCAN", "program": "our DFT code", "energy_above_hull_meV_per_atom": 70, "magnetic_order": "none"}, "notes_on_the_results": {"notes": ["The remaining notes are on the crystal's structure and ground state.", "In our tests on compounds of Rh, Ir, Pd, Pt or Au with oxygen or a halogen, so narrow a gap in r²SCAN was typically 45 to 65% narrower than HSE06's, which may itself be too wide."]}, "run_times": {"this_property": ["Our DFT code, r²SCAN single point with Bader charges (14 atoms, 192 k-points): 26 s on 4 vCPUs (Intel Xeon)."]}}